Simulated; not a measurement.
{"formula": "Ta4SnC2As", "space_group": "P-6m2", "property": "electric field gradients and quadrupole couplings", "method": {"name": "r²SCAN", "program": "dft", "known_error": "In our tests on 74 crystals, 83 quadrupole couplings of various elements lay typically 10% from the measured ones, and within 25% four times in five, though small ones can be far off."}, "notes": ["The gradients are for atoms at rest. Vzz is the tensor's principal value of largest size. A coupling is the size of eQVzz/h, for the isotope's tabulated quadrupole moment Q (Stone, IAEA, INDC(NDS)-0833, 2021). A site's number counts its element's sites in the structure's order.", "Spin–orbit coupling is left out, which can move the gradients at and beside Ta and Sn. In our tests it moved some heavy elements' by next to nothing, and Bi's in Bi₂Se₃ by over half.", "The remaining notes are on the crystal's structure and ground state.", "r²SCAN puts grey tin, the reference for Sn, about 0.1 eV per atom too far below white tin, the metal (against the real difference in Mehl et al., arXiv:2010.07168). So a metal's formation energy can be about 0.1 eV too high for each Sn atom, as our fit to measured intermetallics also finds, with a wide scatter. That changes its energy above the hull only where elemental Sn is a competing phase."], "caution": "Some of these results are doubtful; see the notes after them.", "values": {"sites": {"Ta1": {"Vzz_1e21_V_per_m2": -0.26, "asymmetry": 0.0, "isotope": "181Ta", "quadrupole_coupling_size_MHz": 20.0, "highest_NQR_line_MHz": 4.29}, "Ta2": {"Vzz_1e21_V_per_m2": 5.69, "asymmetry": 0.0, "isotope": "181Ta", "quadrupole_coupling_size_MHz": 436, "highest_NQR_line_MHz": 93.4}, "Sn": {"Vzz_1e21_V_per_m2": -22.9, "asymmetry": 0.0}, "C": {"Vzz_1e21_V_per_m2": 0.1, "asymmetry": 0.0}, "As": {"Vzz_1e21_V_per_m2": -0.89, "asymmetry": 0.0, "Vzz_axis": "along c", "isotope": "75As", "quadrupole_coupling_size_MHz": 6.67, "highest_NQR_line_MHz": 3.33}}}, "structure": {"cell": {"a": 3.303, "c": 12.673}, "sites": [["Ta", "2g", 0, 0, 0.355], ["Ta", "2h", "1/3", "2/3", 0.1792], ["Sn", "1a", 0, 0, 0], ["C", "2i", "2/3", "1/3", 0.2646], ["As", "1d", "1/3", "2/3", 0.5]], "relaxed_in": "r²SCAN", "starting_structure": "a calculated one from the Open Quantum Materials Database"}, "ground_state": {"method": "r²SCAN", "program": "dft", "energy_above_hull_meV_per_atom": 80, "magnetic_order": "none"}, "notes_on_the_results": {"notes": ["By Löwdin's projections, As's p orbital along the axis of Vzz holds 1.29 electrons, and the two across it 1.24 each on average. These counts move charge from anions to cations, so they compare only between sites with like neighbours, and to about 0.03 electron. In our tests an imbalance of under 0.2 electron followed the gradient poorly.", "At Ta1, Ta2, Sn and C, a coarser mesh of k-points may change the gradient by up to a quarter, or by 0.04 × 10²¹ V/m² where it is small."]}, "run_times": {"this_property": ["r²SCAN single point with electric field gradients (8 atoms, 4,375 k-points): 18 s on 16 vCPUs (AMD EPYC).", "r²SCAN single point with electric field gradients (8 atoms, 1,805 k-points): 32 s on 4 vCPUs (AMD EPYC).", "r²SCAN single point (8 atoms, 900 k-points): 29 s on 4 vCPUs (AMD EPYC).", "Together these used 8.9 vCPU-minutes."]}}